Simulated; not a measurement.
{"formula": "CoGeRuO6", "space_group": "P-31c", "property": "relaxed structure and formation energy", "method": {"name": "r²SCAN+U (U = 2.3 eV on Co)", "program": "dft", "known_error": "On oxides and halides with a U in our tests, it missed measured formation enthalpies by 0.03 eV per atom and volumes by 1% on average. Its competing phases and elements may have used any of our builds. Put on one zero, their energies agreed within 0.13 meV per atom in nine of ten, but about one magnetic run in fifty ended in another state."}, "notes": ["A learned potential took the relaxation's first steps, and DFT finished it. No distortion of lower symmetry was looked for, except any that an order of spins or orbitals brings, so the crystal may be unstable against one.", "The hull is built from a list of measured and predicted phases of these elements, in the same method. Most of those were relaxed by a learned potential and then loosely by DFT, which in a few left the potential's cell as it was.", "The energies of the metals with a U, and of O₂, F₂ and Cl₂, each have a shift that is fitted to measured formation enthalpies.", "The states at the Fermi level are averaged over about 0.1 eV.", "Our list of phases has no other structure of this formula, so none was compared.", "The calculation leaves out spin–orbit coupling, which is strong on Ru, and can change or remove the moments, and with them the order and any gap.", "r²SCAN+U can choose the wrong magnetic order, or give one to a crystal that really has none."], "caution": "Some of these results are doubtful; see the notes after them.", "structure": {"cell": {"a": 4.956, "c": 8.634}, "sites": [["Co", "2b", 0, 0, 0], ["Ge", "2c", "1/3", "2/3", 0.25], ["Ru", "2d", "2/3", "1/3", 0.25], ["O", "12i", 0.0054, 0.3557, 0.1315]], "relaxed_in": "r²SCAN+U (U = 2.3 eV on Co)", "before_relaxation": {"source": "a calculated one from the Alexandria database", "space_group": "P-31c", "cell": {"a": 5.021, "c": 8.744}, "sites": [["Co", "2b", 0, 0, 0], ["Ge", "2c", "1/3", "2/3", 0.25], ["Ru", "2d", "2/3", "1/3", 0.25], ["O", "12i", 0.0047, 0.3542, 0.1314]]}}, "values": {"formation_energy_eV_per_atom": -1.329, "energy_above_hull_meV_per_atom": 99, "band_gap_eV": 0.0, "states_at_fermi_level_per_eV_per_atom": 0.35, "unenhanced_sommerfeld_coefficient_mJ_per_K2_per_mol_of_atoms": 0.84, "density_g_per_cm3": 5.94, "volume_Å3_per_atom": 10.2, "magnetic_order": "ferrimagnetic", "kind_of_order_is_decided_in_this_method": true, "net_moment_μB_per_formula_unit": 1.0, "dimensions_of_bonding": 3, "is_polar": false, "nearest_neighbours_Å": {"Ge–O": 1.89, "Ru–O": 1.92, "Co–O": 2.09}, "neighbours": {"Co": "6 O at 2.09 Å [CoO₆ octahedron, angles 87 to 93°]", "Ge": "6 O at 1.89 Å [GeO₆ octahedron, angles 84 to 93°]", "Ru": "6 O at 1.92 Å [RuO₆ octahedron, angles 82 to 94°]", "O": "1 Ge at 1.89 Å, 1 Ru at 1.92 Å and 1 Co at 2.09 Å"}, "shortest_distances_of_other_pairs_Å": {"Ge–Ru": 2.86, "Co–Ge": 3.58, "Co–Ru": 3.58}, "lowest_mixture_of_other_formulas": [{"formula": "CoRu2O6", "space_group": "P4_2/mnm", "share_of_atoms": 0.5, "formation_energy_eV_per_atom": -1.24, "structure_is_by_analogy": true}, {"formula": "GeO2", "space_group": "P4_2/mnm", "share_of_atoms": 0.333, "formation_energy_eV_per_atom": -1.917, "structure_is_from": "the Materials Project"}, {"formula": "Co3O4", "space_group": "Fd-3m", "share_of_atoms": 0.13, "formation_energy_eV_per_atom": -1.309, "structure_is_from": "the Materials Project"}, {"formula": "O2", "share_of_atoms": 0.037}], "energy_above_that_mixture_meV_per_atom": 99}, "notes_on_the_results": {"notes": ["Through its 6 O, Co shares corners with 6 Ge and 6 Ru. Through its 6 O, Ge shares edges with 3 Ru, and corners with 6 Co. Through its 6 O, Ru shares edges with 3 Ge, and corners with 6 Co.", "The formation energy is relative to Co's fitted energy, diamond Ge, hcp Ru and O₂'s fitted energy.", "The Co and Ru ions lie on a symmetry axis and, by a rough count from the net moment, may have their d level partly filled, and no run started from a Jahn–Teller distortion that alternates from ion to ion. So r²SCAN+U could have missed a gap that needs such a distortion, or an order of the orbitals or charges.", "Occupations of the d shells' natural orbitals, out of 1 for each spin, with U = 2.3 eV on Co: Co, majority 0.99 × 3, 0.98 × 2 and minority 0.93 × 2, 0.13 × 2, 0.06.", "The electrons with a U may settle in several states, and this is the lowest that a search found in this cell.", "The crystal comes out as a metal with its U, which suits insulators: a U favours moments, and an order of charges or orbitals that would open a gap can be missed."]}, "run_times": {"relaxation_and_ground_state": ["The learned potential PET-OMat, first guess at the structure, which DFT may not use (18 atoms): 8 s on 4 vCPUs (Intel Xeon).", "r²SCAN+U single point, 6 runs (18 atoms): from 11 s (48 k-points, spin-polarised, light settings) to 28 s (192 k-points, spin-polarised, light settings) on 4 vCPUs (AMD EPYC), summing to 98 s.", "r²SCAN+U single point, 12 runs (spin-polarised): from 9 s (18 atoms, 196 k-points, light settings) to 84 s (36 atoms, 300 k-points) on 16 vCPUs (AMD EPYC), summing to 5.5 min.", "r²SCAN+U search for the lowest filling of the orbitals, 2 runs (18 atoms, 18 k-points, spin-polarised, light settings): 12 to 89 s each on 4 vCPUs (AMD EPYC).", "r²SCAN+U relaxation, 3 runs (spin-polarised): from 19 s (18 atoms, 320 k-points, 5 steps) to 68 s (36 atoms, 108 k-points, 7 steps) on 16 vCPUs (AMD EPYC), summing to 1.9 min.", "r²SCAN+U single point (18 atoms, 75 k-points, spin-polarised): 30 s on 4 vCPUs (AMD EPYC).", "r²SCAN+U single point with band energies, 2 runs (18 atoms, 600 k-points, spin-polarised): 23 s (bands at 19 k-points) and 27 s (bands at 151 k-points) on 16 vCPUs (AMD EPYC).", "Together these used 2.5 vCPU-hours."]}}